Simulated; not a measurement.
{"formula": "ZrRh3B", "space_group": "Pm-3m", "property": "Bader charges", "method": {"name": "r²SCAN, with Bader's analysis of the density", "program": "our DFT code", "known_error": "In our tests on over 100 crystals, our DFT code's and VASP's mean charges of an element differed by 0.01 e in the median, and by about 0.3 e at most, in perchlorates, where our DFT code's match a calculation with all the electrons."}, "notes": ["A Bader charge is not an oxidation state: in a salt it's usually smaller, and in an alloy it also counts how the atoms share the space.", "Our own script averages the atoms' charges, and gives any maximum of the density on a bond between two like atoms of a non-metal or metalloid to those atoms.", "Electrons between the atoms, as in an electride, count as an atom's unless the density has a maximum there."], "structure": {"cell": {"a": 4.11}, "sites": [["Zr", "1a", 0, 0, 0], ["Rh", "3c", 0, 0.5, 0.5], ["B", "1b", 0.5, 0.5, 0.5]], "relaxed_in": "r²SCAN", "starting_structure": "a calculated one from the Materials Project"}, "values": {"mean_charges_e": {"Zr": 1.87, "Rh": -0.63, "B": 0.02}, "mean_basin_volumes_Å3": {"Zr": 13.0, "Rh": 16.8, "B": 6.0}}, "ground_state": {"method": "r²SCAN", "program": "our DFT code", "energy_above_hull_meV_per_atom": 36, "magnetic_order": "none"}, "run_times": {"this_property": ["Our DFT code, r²SCAN single point with Bader charges (5 atoms, 1,372 k-points): 15 s on 4 vCPUs (Intel Xeon)."]}}